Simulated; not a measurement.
{"formula": "CaTiW(PO4)3", "space_group": "Cc", "property": "infrared spectrum", "method": {"name": "r²SCAN+U (U = 1.4 eV on Ti and 3 eV on W), from the harmonic vibrations at Γ and the Born charges, with those charges from Berry phases, and with the electronic permittivity in HSE06", "program": "dft", "known_error": "In our tests of r²SCAN on 200 measured infrared and Raman lines of 41 crystals, half of the frequencies were within 1.6% and nine in ten within 7%, soft ones worst, but no intensity was compared with a measurement; none of those tests was on a magnet."}, "notes": ["In our tests HSE06's electronic permittivity was 5% below the measured one in MnO, and 7 to 25% below PBEsol+U's in four oxides.", "By symmetry, the optical modes are 52A′ + 53A″, seen in both Raman and infrared spectra.", "Only a few kinds of bond are examined in naming a mode's motion, so it may also stretch others.", "The lines are at their harmonic, transverse frequencies. Stability away from Γ wasn't calculated. Intensities are areas, averaged over directions and for a mole of the formula as it's written. A relative one has the largest as 100. Brackets give the direction of the field that is absorbed. Only the main shares of the kinetic energy are given.", "The values leave out spin–orbit coupling.", "The remaining notes are on the crystal's structure and ground state.", "The gap in r²SCAN+U may be too narrow, but a U on Mo or W can also open a gap in a crystal that is really a metal.", "The magnetic orders were compared without spin–orbit coupling, which is strong on W, and can change which is lowest.", "r²SCAN+U can choose the wrong magnetic order, or give one to a crystal that really has none.", "A U can give moments to a compound with one d electron that really has none, as it does the metal SrVO₃, and VO₂, whose ions really pair.", "With a U, an order of the d orbitals can distort a crystal far more than it really does."], "caution": "The crystal's structure or ground state is in some doubt; see the notes after the results.", "structure": {"cell": {"a": 15.053, "b": 8.765, "c": 8.854, "beta": 124.63}, "sites": [["Ca", "4a", 0, 0.2485, 0], ["Ti", "4a", 0.1433, 0.2498, 0.4282], ["W", "4a", 0.3526, 0.2509, 0.0554], ["P", "4a", 0.1001, 0.3974, 0.7359], ["P", "4a", 0.2472, 0.0411, 0.2368], ["P", "4a", 0.3925, 0.3969, 0.7395], ["O", "4a", 0.0095, 0.3211, 0.7445], ["O", "4a", 0.09, 0.3532, 0.5621], ["O", "4a", 0.0896, 0.4291, 0.2385], ["O", "4a", 0.1665, 0.1447, 0.2403], ["O", "4a", 0.1863, 0.0536, 0.5635], ["O", "4a", 0.2057, 0.3424, 0.9113], ["O", "4a", 0.288, 0.3462, 0.5667], ["O", "4a", 0.3168, 0.0521, 0.9122], ["O", "4a", 0.3305, 0.1484, 0.2365], ["O", "4a", 0.4011, 0.3578, 0.9175], ["O", "4a", 0.4043, 0.4272, 0.2475], ["O", "4a", 0.4857, 0.3254, 0.7409]], "relaxed_in": "r²SCAN+U (U = 1.4 eV on Ti and 3 eV on W)", "starting_structure": "a calculated one from the Alexandria database"}, "values": {"infrared_active_lines": 105, "strongest_line_cm-1": 926, "its_intensity_km_per_mol": 2344, "total_intensity_km_per_mol": 18627, "highest_polar_longitudinal_frequency_cm-1": 1261, "lines": [{"frequency_cm-1": 67, "symmetry": "A″ (∥ b)", "relative_intensity": 0, "raman_active": true, "kinetic_energy": "O 69%"}, {"frequency_cm-1": 73, "symmetry": "A′ (⊥ b)", "relative_intensity": 0, "raman_active": true, "kinetic_energy": "O 69%", "motion": "turns PO₄ groups"}, {"frequency_cm-1": 85, "symmetry": "A″ (∥ b)", "relative_intensity": 0, "raman_active": true, "kinetic_energy": "O 98%", "motion": "turns PO₄ groups"}, {"frequency_cm-1": 97, "symmetry": "A′ (⊥ b)", "relative_intensity": 0, "raman_active": true, "kinetic_energy": "O 69%, W 18%"}, {"frequency_cm-1": 100, "symmetry": "A″ (∥ b)", "relative_intensity": 0, "raman_active": true, "kinetic_energy": "O 69%, W 18%"}, {"frequency_cm-1": 110, "symmetry": "A′ (⊥ b)", "relative_intensity": 0, "raman_active": true, "kinetic_energy": "Ca 52%, O 27%"}, {"frequency_cm-1": 115, "symmetry": "A″ (∥ b)", "relative_intensity": 0, "raman_active": true, "kinetic_energy": "O 48%, Ca 21%, W 20%"}, {"frequency_cm-1": 116, "symmetry": "A″ (∥ b)", "relative_intensity": 0, "raman_active": true, "kinetic_energy": "Ca 44%, O 25%, W 23%"}, {"frequency_cm-1": 128, "symmetry": "A′ (⊥ b)", "relative_intensity": 0, "raman_active": true, "kinetic_energy": "O 76%", "motion": "turns PO₄ groups"}, {"frequency_cm-1": 133, "symmetry": "A″ (∥ b)", "relative_intensity": 2, "raman_active": true, "kinetic_energy": "Ca 74%, O 23%"}, {"frequency_cm-1": 138, "symmetry": "A′ (⊥ b)", "relative_intensity": 3, "raman_active": true, "kinetic_energy": "Ca 68%, O 30%"}, {"frequency_cm-1": 141, "symmetry": "A′ (⊥ b)", "relative_intensity": 1, "raman_active": true, "kinetic_energy": "O 56%, W 21%"}, {"frequency_cm-1": 146, "symmetry": "A″ (∥ b)", "relative_intensity": 0, "raman_active": true, "kinetic_energy": "W 44%, O 32%, Ca 17%"}, {"frequency_cm-1": 149, "symmetry": "A″ (∥ b)", "relative_intensity": 0, "raman_active": true, "kinetic_energy": "O 57%, P 18%, W 17%"}, {"frequency_cm-1": 150, "symmetry": "A′ (⊥ b)", "relative_intensity": 0, "raman_active": true, "kinetic_energy": "W 40%, O 33%"}, {"frequency_cm-1": 155, "symmetry": "A″ (∥ b)", "relative_intensity": 0, "raman_active": true, "kinetic_energy": "O 59%, P 18%"}, {"frequency_cm-1": 157, "symmetry": "A′ (⊥ b)", "relative_intensity": 0, "raman_active": true, "kinetic_energy": "O 50%, W 19%, P 17%"}, {"frequency_cm-1": 170, "symmetry": "A″ (∥ b)", "relative_intensity": 0, "raman_active": true, "kinetic_energy": "O 76%"}, {"frequency_cm-1": 171, "symmetry": "A′ (⊥ b)", "relative_intensity": 0, "raman_active": true, "kinetic_energy": "O 69%, P 23%", "motion": "shifts PO₄ groups"}, {"frequency_cm-1": 173, "symmetry": "A′ (⊥ b)", "relative_intensity": 0, "raman_active": true, "kinetic_energy": "O 66%, Ca 16%"}, {"frequency_cm-1": 176, "symmetry": "A′ (⊥ b)", "relative_intensity": 0, "raman_active": true, "kinetic_energy": "O 75%, P 17%", "motion": "shifts PO₄ groups"}, {"frequency_cm-1": 181, "symmetry": "A″ (∥ b)", "relative_intensity": 0, "raman_active": true, "kinetic_energy": "O 73%, Ti 17%", "motion": "turns PO₄ groups"}, {"frequency_cm-1": 198, "symmetry": "A′ (⊥ b)", "relative_intensity": 5, "raman_active": true, "kinetic_energy": "O 77%", "motion": "turns PO₄ groups"}, {"frequency_cm-1": 198, "symmetry": "A″ (∥ b)", "relative_intensity": 0, "raman_active": true, "kinetic_energy": "O 69%"}, {"frequency_cm-1": 200, "symmetry": "A′ (⊥ b)", "relative_intensity": 3, "raman_active": true, "kinetic_energy": "O 76%"}, {"frequency_cm-1": 208, "symmetry": "A″ (∥ b)", "relative_intensity": 0, "raman_active": true, "kinetic_energy": "O 69%, W 18%"}, {"frequency_cm-1": 211, "symmetry": "A″ (∥ b)", "relative_intensity": 0, "raman_active": true, "kinetic_energy": "O 70%"}, {"frequency_cm-1": 216, "symmetry": "A′ (⊥ b)", "relative_intensity": 0, "raman_active": true, "kinetic_energy": "O 77%"}, {"frequency_cm-1": 223, "symmetry": "A′ (⊥ b)", "relative_intensity": 0, "raman_active": true, "kinetic_energy": "O 82%", "motion": "turns PO₄ groups"}, {"frequency_cm-1": 224, "symmetry": "A″ (∥ b)", "relative_intensity": 0, "raman_active": true, "kinetic_energy": "O 67%, P 17%", "motion": "shifts PO₄ groups"}, {"frequency_cm-1": 228, "symmetry": "A″ (∥ b)", "relative_intensity": 1, "raman_active": true, "kinetic_energy": "O 67%, Ca 16%"}, {"frequency_cm-1": 230, "symmetry": "A″ (∥ b)", "relative_intensity": 2, "raman_active": true, "kinetic_energy": "O 79%"}, {"frequency_cm-1": 230, "symmetry": "A′ (⊥ b)", "relative_intensity": 0, "raman_active": true, "kinetic_energy": "O 73%, W 19%", "motion": "turns PO₄ groups"}, {"frequency_cm-1": 236, "symmetry": "A″ (∥ b)", "relative_intensity": 0, "raman_active": true, "kinetic_energy": "O 67%"}, {"frequency_cm-1": 239, "symmetry": "A″ (∥ b)", "relative_intensity": 4, "raman_active": true, "kinetic_energy": "O 74%"}, {"frequency_cm-1": 240, "symmetry": "A′ (⊥ b)", "relative_intensity": 7, "raman_active": true, "kinetic_energy": "O 76%"}, {"frequency_cm-1": 244, "symmetry": "A′ (⊥ b)", "relative_intensity": 3, "raman_active": true, "kinetic_energy": "O 81%"}, {"frequency_cm-1": 272, "symmetry": "A′ (⊥ b)", "relative_intensity": 3, "raman_active": true, "kinetic_energy": "Ca 61%, O 27%"}, {"frequency_cm-1": 278, "symmetry": "A″ (∥ b)", "relative_intensity": 0, "raman_active": true, "kinetic_energy": "O 57%, Ca 29%"}, {"frequency_cm-1": 284, "symmetry": "A″ (∥ b)", "relative_intensity": 1, "raman_active": true, "kinetic_energy": "O 71%"}, {"frequency_cm-1": 300, "symmetry": "A′ (⊥ b)", "relative_intensity": 1, "raman_active": true, "kinetic_energy": "O 55%, Ti 24%"}, {"frequency_cm-1": 305, "symmetry": "A′ (⊥ b)", "relative_intensity": 0, "raman_active": true, "kinetic_energy": "O 61%, Ti 19%"}, {"frequency_cm-1": 313, "symmetry": "A″ (∥ b)", "relative_intensity": 0, "raman_active": true, "kinetic_energy": "Ti 52%, O 42%"}, {"frequency_cm-1": 318, "symmetry": "A′ (⊥ b)", "relative_intensity": 2, "raman_active": true, "kinetic_energy": "O 66%, Ti 22%"}, {"frequency_cm-1": 325, "symmetry": "A′ (⊥ b)", "relative_intensity": 27, "raman_active": true, "kinetic_energy": "O 57%, Ti 26%"}, {"frequency_cm-1": 325, "symmetry": "A″ (∥ b)", "relative_intensity": 27, "raman_active": true, "kinetic_energy": "O 61%"}, {"frequency_cm-1": 338, "symmetry": "A″ (∥ b)", "relative_intensity": 0, "raman_active": true, "kinetic_energy": "Ti 47%, Ca 22%, O 20%"}, {"frequency_cm-1": 341, "symmetry": "A″ (∥ b)", "relative_intensity": 9, "raman_active": true, "kinetic_energy": "O 59%, Ti 36%", "motion": "stretches Ti–O"}, {"frequency_cm-1": 349, "symmetry": "A′ (⊥ b)", "relative_intensity": 24, "raman_active": true, "kinetic_energy": "O 61%, Ti 31%", "motion": "stretches Ti–O"}, {"frequency_cm-1": 357, "symmetry": "A′ (⊥ b)", "relative_intensity": 40, "raman_active": true, "kinetic_energy": "O 59%, Ti 30%"}, {"frequency_cm-1": 376, "symmetry": "A″ (∥ b)", "relative_intensity": 0, "raman_active": true, "kinetic_energy": "O 77%, P 18%"}, {"frequency_cm-1": 388, "symmetry": "A′ (⊥ b)", "relative_intensity": 12, "raman_active": true, "kinetic_energy": "O 94%", "motion": "bends PO₄ groups"}, {"frequency_cm-1": 389, "symmetry": "A″ (∥ b)", "relative_intensity": 11, "raman_active": true, "kinetic_energy": "O 93%", "motion": "bends PO₄ groups"}, {"frequency_cm-1": 416, "symmetry": "A′ (⊥ b)", "relative_intensity": 0, "raman_active": true, "kinetic_energy": "O 96%", "motion": "bends PO₄ groups"}, {"frequency_cm-1": 417, "symmetry": "A″ (∥ b)", "relative_intensity": 0, "raman_active": true, "kinetic_energy": "O 90%", "motion": "bends PO₄ groups"}, {"frequency_cm-1": 425, "symmetry": "A″ (∥ b)", "relative_intensity": 0, "raman_active": true, "kinetic_energy": "O 94%", "motion": "bends PO₄ groups"}, {"frequency_cm-1": 425, "symmetry": "A′ (⊥ b)", "relative_intensity": 0, "raman_active": true, "kinetic_energy": "O 92%", "motion": "bends PO₄ groups"}, {"frequency_cm-1": 437, "symmetry": "A″ (∥ b)", "relative_intensity": 0, "raman_active": true, "kinetic_energy": "O 98%", "motion": "bends PO₄ groups"}, {"frequency_cm-1": 440, "symmetry": "A′ (⊥ b)", "relative_intensity": 0, "raman_active": true, "kinetic_energy": "O 97%", "motion": "bends PO₄ groups"}, {"frequency_cm-1": 453, "symmetry": "A″ (∥ b)", "relative_intensity": 0, "raman_active": true, "kinetic_energy": "O 97%", "motion": "bends PO₄ groups"}, {"frequency_cm-1": 453, "symmetry": "A′ (⊥ b)", "relative_intensity": 0, "raman_active": true, "kinetic_energy": "O 97%", "motion": "bends PO₄ groups"}, {"frequency_cm-1": 468, "symmetry": "A″ (∥ b)", "relative_intensity": 0, "raman_active": true, "kinetic_energy": "O 91%", "motion": "bends PO₄ groups"}, {"frequency_cm-1": 472, "symmetry": "A′ (⊥ b)", "relative_intensity": 0, "raman_active": true, "kinetic_energy": "O 93%", "motion": "bends PO₄ groups"}, {"frequency_cm-1": 530, "symmetry": "A′ (⊥ b)", "relative_intensity": 0, "raman_active": true, "kinetic_energy": "O 63%, P 34%", "motion": "bends PO₄ groups"}, {"frequency_cm-1": 531, "symmetry": "A″ (∥ b)", "relative_intensity": 0, "raman_active": true, "kinetic_energy": "O 63%, P 35%", "motion": "bends PO₄ groups"}, {"frequency_cm-1": 541, "symmetry": "A′ (⊥ b)", "relative_intensity": 0, "raman_active": true, "kinetic_energy": "O 58%, P 38%", "motion": "bends PO₄ groups"}, {"frequency_cm-1": 541, "symmetry": "A″ (∥ b)", "relative_intensity": 1, "raman_active": true, "kinetic_energy": "O 58%, P 40%", "motion": "bends PO₄ groups"}, {"frequency_cm-1": 544, "symmetry": "A″ (∥ b)", "relative_intensity": 0, "raman_active": true, "kinetic_energy": "O 63%, P 36%", "motion": "bends PO₄ groups"}, {"frequency_cm-1": 549, "symmetry": "A′ (⊥ b)", "relative_intensity": 0, "raman_active": true, "kinetic_energy": "O 56%, P 38%", "motion": "bends PO₄ groups"}, {"frequency_cm-1": 551, "symmetry": "A′ (⊥ b)", "relative_intensity": 0, "raman_active": true, "kinetic_energy": "O 58%, P 38%", "motion": "bends PO₄ groups"}, {"frequency_cm-1": 558, "symmetry": "A″ (∥ b)", "relative_intensity": 0, "raman_active": true, "kinetic_energy": "O 61%, P 36%", "motion": "bends PO₄ groups"}, {"frequency_cm-1": 563, "symmetry": "A″ (∥ b)", "relative_intensity": 0, "raman_active": true, "kinetic_energy": "O 62%, P 34%", "motion": "bends PO₄ groups"}, {"frequency_cm-1": 566, "symmetry": "A′ (⊥ b)", "relative_intensity": 0, "raman_active": true, "kinetic_energy": "O 63%, P 32%", "motion": "bends PO₄ groups"}, {"frequency_cm-1": 567, "symmetry": "A″ (∥ b)", "relative_intensity": 0, "raman_active": true, "kinetic_energy": "O 58%, P 40%", "motion": "bends PO₄ groups"}, {"frequency_cm-1": 571, "symmetry": "A′ (⊥ b)", "relative_intensity": 0, "raman_active": true, "kinetic_energy": "O 64%, P 32%", "motion": "bends PO₄ groups"}, {"frequency_cm-1": 640, "symmetry": "A′ (⊥ b)", "relative_intensity": 23, "raman_active": true, "kinetic_energy": "O 62%, P 37%", "motion": "bends PO₄ groups"}, {"frequency_cm-1": 644, "symmetry": "A″ (∥ b)", "relative_intensity": 0, "raman_active": true, "kinetic_energy": "O 69%, P 28%", "motion": "bends PO₄ groups"}, {"frequency_cm-1": 647, "symmetry": "A′ (⊥ b)", "relative_intensity": 2, "raman_active": true, "kinetic_energy": "O 67%, P 30%", "motion": "bends PO₄ groups"}, {"frequency_cm-1": 665, "symmetry": "A′ (⊥ b)", "relative_intensity": 0, "raman_active": true, "kinetic_energy": "O 66%, P 29%", "motion": "bends PO₄ groups"}, {"frequency_cm-1": 666, "symmetry": "A″ (∥ b)", "relative_intensity": 0, "raman_active": true, "kinetic_energy": "O 64%, P 31%", "motion": "bends PO₄ groups"}, {"frequency_cm-1": 689, "symmetry": "A″ (∥ b)", "relative_intensity": 0, "raman_active": true, "kinetic_energy": "O 70%, P 24%", "motion": "bends PO₄ groups"}, {"frequency_cm-1": 860, "symmetry": "A″ (∥ b)", "relative_intensity": 0, "raman_active": true, "kinetic_energy": "O 64%, P 36%", "motion": "stretches P–O antisymmetrically"}, {"frequency_cm-1": 926, "symmetry": "A′ (⊥ b)", "relative_intensity": 100, "raman_active": true, "kinetic_energy": "O 66%, P 34%", "motion": "stretches P–O antisymmetrically"}, {"frequency_cm-1": 932, "symmetry": "A″ (∥ b)", "relative_intensity": 55, "raman_active": true, "kinetic_energy": "O 65%, P 35%", "motion": "stretches P–O antisymmetrically"}, {"frequency_cm-1": 953, "symmetry": "A′ (⊥ b)", "relative_intensity": 43, "raman_active": true, "kinetic_energy": "O 66%, P 34%", "motion": "stretches P–O antisymmetrically"}, {"frequency_cm-1": 968, "symmetry": "A′ (⊥ b)", "relative_intensity": 33, "raman_active": true, "kinetic_energy": "O 66%, P 34%", "motion": "stretches P–O antisymmetrically"}, {"frequency_cm-1": 984, "symmetry": "A′ (⊥ b)", "relative_intensity": 15, "raman_active": true, "kinetic_energy": "O 66%, P 34%", "motion": "stretches P–O antisymmetrically"}, {"frequency_cm-1": 1005, "symmetry": "A″ (∥ b)", "relative_intensity": 58, "raman_active": true, "kinetic_energy": "O 70%, P 30%", "motion": "stretches P–O antisymmetrically"}, {"frequency_cm-1": 1010, "symmetry": "A″ (∥ b)", "relative_intensity": 0, "raman_active": true, "kinetic_energy": "O 63%, P 37%", "motion": "stretches P–O antisymmetrically"}, {"frequency_cm-1": 1012, "symmetry": "A′ (⊥ b)", "relative_intensity": 7, "raman_active": true, "kinetic_energy": "O 67%, P 32%", "motion": "stretches P–O antisymmetrically"}, {"frequency_cm-1": 1025, "symmetry": "A″ (∥ b)", "relative_intensity": 21, "raman_active": true, "kinetic_energy": "O 84%", "motion": "stretches P–O"}, {"frequency_cm-1": 1030, "symmetry": "A″ (∥ b)", "relative_intensity": 1, "raman_active": true, "kinetic_energy": "O 86%", "motion": "stretches P–O"}, {"frequency_cm-1": 1032, "symmetry": "A′ (⊥ b)", "relative_intensity": 2, "raman_active": true, "kinetic_energy": "O 85%", "motion": "stretches P–O"}, {"frequency_cm-1": 1034, "symmetry": "A′ (⊥ b)", "relative_intensity": 16, "raman_active": true, "kinetic_energy": "O 72%, P 28%", "motion": "stretches P–O antisymmetrically"}, {"frequency_cm-1": 1041, "symmetry": "A″ (∥ b)", "relative_intensity": 5, "raman_active": true, "kinetic_energy": "O 83%, P 17%", "motion": "stretches P–O"}, {"frequency_cm-1": 1057, "symmetry": "A′ (⊥ b)", "relative_intensity": 10, "raman_active": true, "kinetic_energy": "O 90%", "motion": "stretches P–O"}, {"frequency_cm-1": 1063, "symmetry": "A′ (⊥ b)", "relative_intensity": 21, "raman_active": true, "kinetic_energy": "O 78%, P 22%", "motion": "stretches P–O"}, {"frequency_cm-1": 1063, "symmetry": "A″ (∥ b)", "relative_intensity": 26, "raman_active": true, "kinetic_energy": "O 73%, P 27%", "motion": "stretches P–O"}, {"frequency_cm-1": 1075, "symmetry": "A″ (∥ b)", "relative_intensity": 6, "raman_active": true, "kinetic_energy": "O 69%, P 31%", "motion": "stretches P–O antisymmetrically"}, {"frequency_cm-1": 1089, "symmetry": "A′ (⊥ b)", "relative_intensity": 26, "raman_active": true, "kinetic_energy": "O 68%, P 32%", "motion": "stretches P–O antisymmetrically"}, {"frequency_cm-1": 1092, "symmetry": "A′ (⊥ b)", "relative_intensity": 23, "raman_active": true, "kinetic_energy": "O 66%, P 34%", "motion": "stretches P–O antisymmetrically"}, {"frequency_cm-1": 1092, "symmetry": "A″ (∥ b)", "relative_intensity": 28, "raman_active": true, "kinetic_energy": "O 66%, P 34%", "motion": "stretches P–O antisymmetrically"}, {"frequency_cm-1": 1166, "symmetry": "A″ (∥ b)", "relative_intensity": 0, "raman_active": true, "kinetic_energy": "O 69%, P 31%", "motion": "stretches P–O antisymmetrically"}, {"frequency_cm-1": 1192, "symmetry": "A′ (⊥ b)", "relative_intensity": 71, "raman_active": true, "kinetic_energy": "O 67%, P 33%", "motion": "stretches P–O antisymmetrically"}, {"frequency_cm-1": 1225, "symmetry": "A″ (∥ b)", "relative_intensity": 0, "raman_active": true, "kinetic_energy": "O 64%, P 36%", "motion": "stretches P–O antisymmetrically"}]}, "ground_state": {"method": "r²SCAN+U", "program": "dft", "energy_above_hull_meV_per_atom": 14, "magnetic_order": "ferrimagnetic", "kind_of_order_is_decided_in_this_method": false}, "notes_on_the_results": {"notes": ["The Born charges, as means over directions and each element's atoms, are 2.63 for Ca, 3.99 for Ti, 4.95 for W, 4.13 for P and −2.00 for O. A line's dipole needn't follow from the mean Born charges, since their principal values run from 2.26 to 3.31 for Ca and from −4.18 to −0.93 for O.", "The remaining notes are on the crystal's structure and ground state.", "The crystal's relaxation began in space group R3c with 36 atoms in the primitive cell, and didn't keep that symmetry.", "The lowest calculated mixture of competing phases rests on the fitted energy of W, with which that metal's compounds are usually off by 0.1 eV for each of its atoms, and seldom by over 0.3. Alloys and other metal-rich compounds of W are left out in r²SCAN+U, and one of them might lower the mixture.", "The magnetic order is undecided, since the lowest states are too close to rank with confidence.", "The gap depends on the order: in r²SCAN+U and on the same k-points, another state, with opposed spins and no net moment, has a gap that is 0.08 eV wider."]}, "run_times": {"this_property": ["r²SCAN+U finite-difference Γ-point phonons with their ground state (36 atoms, 3×3×3 k-mesh, spin-polarised): 79 min on 16 vCPUs (Intel Xeon).", "r²SCAN+U single point with Berry-phase polarisation, 109 runs (36 atoms, 4×4×4 k-mesh, spin-polarised): 63 s to 4.1 min each on 16 vCPUs (Intel Xeon), summing to 4.2 h.", "HSE06 single point (36 atoms, 2×2×2 k-mesh, spin-polarised): 6.7 min on 16 vCPUs (Intel Xeon).", "HSE06 DFPT permittivity and Born charges with their ground state (36 atoms, 2×2×2 k-mesh, further k-points of its own for the field's response, spin-polarised): 9.7 min on 32 vCPUs (Intel Xeon).", "Together these used 96 vCPU-hours."]}}